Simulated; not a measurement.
{"title": "The resistivity that dilute Ti adds to MoSi2", "method": "Plane-wave PAW DFT in our DFT code, at 570 eV with a Fermi–Dirac smearing of 0.1 eV. In a small cell of 81 sites, r²SCAN relaxed each defect from one or more shaken starts with no symmetry, and the lowest end was searched for lower electronic and magnetic states in each functional but LAK, which is run without spin, and only where r²SCAN finds no moment. A moment that gains under 0.01 eV is dropped. That form, and up to two within 0.2 eV of it, were then relaxed with their symmetry held in a large cell of 225 sites at the crystal's own lattice, which chose between them. The resistivity is that of a lone defect in the infinite metal, to all orders in the large cell's self-consistent potential (on 4×4×4 k-points), and is averaged over its equivalent sites and orientations. One at.% is one defect for each 100 of the crystal's atoms. PBEsol, RPBE and LAK take the same structure, scaled to their own volume of the crystal. It's the cold, dilute limit, with no phonons, clusters or Kondo effect, and with no spin–orbit coupling unless that is named.", "our tests": "In our r²SCAN tests on about ten symmetric defects in six good metals, a denser mesh or a smearing of 0.04 eV changed the resistivity by at most 2%, and a cell of half the size by at most 4% (or 5% for one very weak scatterer). On 28 impurities' places, about twice as many fresh starts of the same kinds found nothing lower by more than about 0.01 eV, but other kinds of start often did. The functionals' spread is no bound on the error. Where H, B, C, N, O, F, P, S, Cl or Ar stands for a host atom, it was also searched from farther off that site. That found a lower form or pair at about one site in five, as their records say. Other guests had that search only in a few roomy hosts. About 600 of the searched sites also had a wider search in VASP, which led to a still lower form or pair at about 4% of them, so some of the rest probably have one too.", "lab check": "This method passed its lab check on elemental metals. The main method differed from the measured residual resistivities of 67 solutes and vacancies, in 12 elemental metals, by 30% on average, where our limit for passing is 35%. The 6 vacancies were off by a factor of 1.6 on average (5 too high), and the 12 solutes in cobalt by a factor of 1.6 on average (11 too low). The worst was a magnetic solute, too low by a factor of 4.9 in r²SCAN, but within a quarter in three other functionals. The main method differed from 6 less certain values, among them Ru's only two, by a factor of 2.3 on average. We found no measurement for Rh, Ir or a compound.", "host": {"formula": "MoSi2", "structure": "C11b", "space group": "I4/mmm (139)", "a, b and c in r²SCAN, Å": [3.202, 3.202, 7.819]}, "defects": [{"defect": "Ti on the Mo site", "the added resistivity in the dilute limit, in µΩ·cm per at.%, as a mean over directions": {"r²SCAN": 85.9, "PBEsol": 73.2, "RPBE": 78.4, "LAK": 102.0}, "the methods' range, as % of their mean": 34, "that resistivity along each axis, in r²SCAN": {"a": 109.0, "c": 39.3}, "that resistivity from the small cell, in r²SCAN": {"relaxed": 125.0, "with the host's atoms left on their sites": 134.0}, "the relaxed defect, in r²SCAN": {"nearest atoms' distances from it, Å (and those of their sites in the perfect crystal)": ["8 Si at 2.59 (2.60)", "2 Si at 2.59 (2.62)", "4 Mo at 3.22 (3.20)"], "largest move of a host atom, Å": 0.04, "swelling of the crystal at a fixed number of sites, Å³, from the stress": 1.4, "Bader charge, e": 1.17, "host atoms' median Bader charges, e": {"Mo": 0.15, "Si": -0.08}}, "search": {"starts": 1}, "doubts": ["Some of these results are doubtful; see the notes after them."], "notes_on_the_results": {"doubts": ["Defects add very much in this crystal, as they do in semimetals. The value is only the slope at vanishing concentration, with the pure, cold crystal's Fermi level. A whole at.% would shift and blur the bands, and may add far less, as it may at room temperature.", "The small cell's value is 46% higher, so the large one's may not have converged.", "In r²SCAN, PBEsol, RPBE and LAK the program warns that the defect's disturbance fills the supercell."]}}, {"defect": "Ti on the Si site", "the added resistivity in the dilute limit, in µΩ·cm per at.%, as a mean over directions": {"r²SCAN": 14.8, "PBEsol": 15.8, "RPBE": 15.0, "LAK": 13.6}, "the methods' range, as % of their mean": 15, "that resistivity along each axis, in r²SCAN": {"a": 10.2, "c": 23.8}, "that resistivity from the small cell, in r²SCAN": {"relaxed": 14.7, "with the host's atoms left on their sites": 14.9}, "the relaxed defect, in r²SCAN": {"nearest atoms' distances from it, Å (and those of their sites in the perfect crystal)": ["1 Si at 2.61 (2.60)", "1 Mo at 2.64 (2.60)", "4 Mo at 2.66 (2.61)", "4 Si at 2.66 (2.62)", "4 Si at 3.17 (3.20)"], "largest move of a host atom, Å": 0.05, "swelling of the crystal at a fixed number of sites, Å³, from the stress": 5.5, "Bader charge, e": 1.33, "host atoms' median Bader charges, e": {"Mo": 0.15, "Si": -0.08}}, "search": {"starts": 1}, "doubts": ["Some of these results are doubtful; see the notes after them."], "notes_on_the_results": {"doubts": ["Defects add very much in this crystal, as they do in semimetals. The value is only the slope at vanishing concentration, with the pure, cold crystal's Fermi level. A whole at.% would shift and blur the bands, and may add far less, as it may at room temperature."]}}], "where it sits": {"about": "Each place's energy over the lowest one's, in eV, with any host atom that it replaces returned to the crystal. Vibrations are left out, and this doesn't say how much dissolves. The energies depend on the host's chemical potentials, and are given at the two outer bounds, where one of its own point defects costs nothing. A compound that forms a second phase first can stop an eV or more short of either. A functional is left out if those defects lack it, or if in it they would form by themselves. A place that is lowest at both bounds is lowest at any composition, and otherwise these don't settle it.", "at the bound that is rich in Mo": {"on the Mo site": {"r²SCAN": 3.18, "PBEsol": 2.96, "RPBE": 2.84}, "on the Si site": {"r²SCAN": 0.0, "PBEsol": 0.0, "RPBE": 0.0}}, "at the bound that is rich in Si": {"on the Mo site": {"r²SCAN": 0.0, "PBEsol": 0.0, "RPBE": 0.0}, "on the Si site": {"r²SCAN": 5.67, "PBEsol": 5.67, "RPBE": 5.19}}, "halfway between those": {"on the Mo site": {"r²SCAN": 0.0, "PBEsol": 0.0, "RPBE": 0.0}, "on the Si site": {"r²SCAN": 1.25, "PBEsol": 1.36, "RPBE": 1.18}}}, "series": ["The resistivity of Ti in place of an atom in conductors for wiring (those whose own defects typically add over 60 µΩ·cm per at.%)", "The resistivity of foreign atoms on the Mo site of MoSi2", "The resistivity of foreign atoms on the Si site of MoSi2"], "structures, in r²SCAN": {"crystal": {"primitive vectors, Å": [[0.0, -3.2017, 0.0], [-3.2017, 0.0, 0.0], [1.6009, -1.6009, -3.9094]], "atoms, Å": ["Mo 0 0 0", "Si -1.6009 -1.6009 -1.288", "Si 0 -3.2017 -2.6215"], "supercell, in primitive vectors": [[0, 5, 0], [-5, 0, 0], [-4, 4, 3]]}, "Ti on the Mo site": {"place in the crystal, Å": [0.0, 0.0, 0.0], "nearest atoms, from there": ["Ti 0 0 0", "Si 0 0 2.586", "Si 0 0 -2.586", "Si 1.591 1.591 1.284", "Si -1.591 1.591 1.284", "Si 1.591 -1.591 1.284", "Si -1.591 -1.591 1.284", "Si -1.591 1.591 -1.284", "Si 1.591 1.591 -1.284", "Si -1.591 -1.591 -1.284", "Si 1.591 -1.591 -1.284", "Mo 0 -3.218 0", "Mo 0 3.218 0", "Mo -3.218 0 0", "Mo 3.218 0 0", "Si 0 3.203 2.62", "Si -3.203 0 2.62", "Si 3.203 0 2.62", "Si 0 -3.203 2.62", "Si 0 3.203 -2.62", "Si -3.203 0 -2.62", "Si 3.203 0 -2.62", "Si 0 -3.203 -2.62"]}, "Ti on the Si site": {"place in the crystal, Å": [-1.601, -1.601, -1.288], "nearest atoms, from there": ["Ti 0 0 -0.021", "Si 0 0 2.594", "Mo 1.622 -1.622 1.323", "Mo -1.622 -1.622 1.323", "Mo 1.622 1.622 1.323", "Mo -1.622 1.622 1.323", "Mo 0 0 -2.659", "Si 1.622 1.622 -1.363", "Si -1.622 1.622 -1.363", "Si 1.622 -1.622 -1.363", "Si -1.622 -1.622 -1.363", "Si 0 -3.17 -0.003", "Si 0 3.17 -0.003", "Si -3.17 0 -0.003", "Si 3.17 0 -0.003", "Si 0 3.212 2.593", "Si 3.212 0 2.593", "Si -3.212 0 2.593", "Si 0 -3.212 2.593", "Mo 0 3.216 -2.636", "Mo -3.216 0 -2.636", "Mo 3.216 0 -2.636", "Mo 0 -3.216 -2.636"]}}, "run_times": ["r²SCAN relaxation of the perfect crystal in our DFT code (3 atoms): 12 s on 8 vCPUs (AMD EPYC).", "r²SCAN relaxations from several starts, without symmetry, in our DFT code, 2 runs (81 atoms): 341 to 344 s each on 16 vCPUs (AMD EPYC).", "r²SCAN search for lower electronic states in our DFT code, 2 runs (81 atoms): 277 to 375 s each on 16 vCPUs (AMD EPYC).", "PBEsol stresses of the perfect crystal, for its volume, in our DFT code (3 atoms): 15 s on 8 vCPUs (AMD EPYC).", "PBEsol search for lower electronic states in our DFT code, 2 runs (81 atoms): 164 to 198 s each on 16 vCPUs (AMD EPYC, Intel Xeon).", "RPBE stresses of the perfect crystal, for its volume, in our DFT code (3 atoms): 17 s on 8 vCPUs (AMD EPYC).", "RPBE search for lower electronic states in our DFT code, 2 runs (81 atoms): 105 to 137 s each on 16 vCPUs (AMD EPYC).", "r²SCAN relaxation in our DFT code, 2 runs (225 atoms): 96 to 213 s each on 16 vCPUs (AMD EPYC).", "r²SCAN residual resistivity in our DFT code, 6 runs (81 to 225 atoms): 57 to 388 s each on 16 vCPUs (AMD EPYC).", "PBEsol residual resistivity in our DFT code (225 atoms): 268 s on 16 vCPUs (AMD EPYC).", "RPBE residual resistivity in our DFT code (225 atoms): 344 s on 16 vCPUs (AMD EPYC).", "LAK stresses of the perfect crystal, for its volume, in our DFT code (3 atoms): 19 s on 8 vCPUs (AMD EPYC).", "LAK residual resistivity in our DFT code, 2 runs (225 atoms): 291 to 451 s each on 16 vCPUs (AMD EPYC).", "r²SCAN single point on the perfect supercell in our DFT code, 2 runs (81 to 225 atoms): 13 to 53 s each on 16 vCPUs (AMD EPYC).", "PBEsol single point on the perfect supercell in our DFT code (225 atoms): 41 s on 16 vCPUs (AMD EPYC).", "RPBE single point on the perfect supercell in our DFT code (225 atoms): 43 s on 16 vCPUs (AMD EPYC).", "r²SCAN stresses of the perfect crystal, for its volume, in our DFT code (3 atoms): 15 s on 8 vCPUs (AMD EPYC).", "PBEsol residual resistivity in our DFT code, in which at least one calculation stopped for want of memory: 216 s on 16 vCPUs (AMD EPYC).", "PBEsol residual resistivity in our DFT code (225 atoms): 20 s on one H200.", "RPBE residual resistivity in our DFT code, in which at least one calculation stopped for want of memory: 214 s on 16 vCPUs (AMD EPYC).", "RPBE residual resistivity in our DFT code (225 atoms): 20 s on one H200."]}